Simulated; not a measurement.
{"fragment": "CHC", "formula": "C2H", "covered_by": "O*, 10 in the cell, or 9.8 a nm²", "face": "Ru(0001)", "about": "Part of a network of reactions for the thermal atomic layer deposition of Ru on itself. The slab was cut from the crystal at rev-vdW-DF2's lattice (a = 2.711, c = 4.276 Å), and is 6.4 Å thick, with its lowest 50% of atoms held. In rev-vdW-DF2's tests of this slab with Cl, CO and an adatom, a finer k-mesh than the energies' moved an energy of adsorption by up to 0.01 eV (0.5%), a wider cell (where the site was the same) by 0.01 eV (0.6%), and more held layers by 0.07 eV (3.3%), where the percentages are of those energies' mean size.", "method": "Plane-wave PAW DFT in our DFT code. rev-vdW-DF2 made the structures and vibrations, from starts that learned potentials proposed, and r²SCAN+rVV10, optB88-vdW and RPBE are single points on those structures. optB88-vdW is close kin to rev-vdW-DF2, so their agreement shows little. RPBE has no dispersion, so it binds large fragments too weakly, to the slab and to each other. A star marks what is adsorbed. Energies are electronic, with no zero-point energy unless they say so. PET-MAD ran with D3 dispersion. The slab is Ru64, with its lowest 32 atoms held, in a cell of 1.02 nm² by 22.5 Å, with a dipole correction. Its k-mesh is 2×2 shifted for structures and 3×3 shifted for energies, which are extrapolated from a Gaussian smearing of 0.2 eV. Each energy had a search for lower electronic states. rev-vdW-DF2's also tested for a magnet, and the other methods have spin only where it found one. In a bond or a structure the slab's atoms are marked (s) and the layer's (l), and z is from the slab's highest atom under the layer alone. Atoms count as bonded within 1.22 times the sum of their covalent radii plus 0.1 Å, and hollows of different stacking aren't told apart. Wavenumbers are with the slab held still, so by the reduced mass the stretch of a bond to one of its atoms is too low, by up to about half where that atom is much the lighter. The layer is held still too, so the stretch of a heavy atom's bond to one of its light atoms can be several times too low. The layer's copies are spectators, and whatever the equation names is added to them. Every structure has that same count, which stay whole on the slab but are arranged anew, and its energy is taken against the layer alone, as its own search arranged it, which needn't be the lowest way. What is added can squeeze the spectators into the rest of a small cell, which can cost more than on a wide face at this coverage. Only a metal atom that is added, bare or in a complex, may bond to spectators, and not if one of its ligands is their like. Any other bond to one counts as another species, and so as another step. Whether such a layer would form, or last at a process's temperature, isn't tested here.", "the_layer_alone_in_rev-vdW-DF2": {"copies_by_their_bonds": {"O to 3 Ru": 10}}, "known_errors": ["Against 9 binding energies of H, O and small molecules on Ru, Rh and Ir, derived from measurements, the mean absolute error was 0.33 eV (29% of the mean size) in rev-vdW-DF2, 0.49 (43%) in r²SCAN+rVV10, 0.33 (29%) in optB88-vdW and 0.29 (25%) in RPBE. In rev-vdW-DF2, all of them were too strong. RPBE's error is mostly that of NH₃ and two alkanes, which it binds too weakly or not at all. In rev-vdW-DF2, 7 differences between them of over 0.2 eV (0.61 on average) were 25% off, and 100% had the right sign. So rev-vdW-DF2 missed our pass mark (0.2 eV and 25%, with differences under 50% off and 85% right in sign). Trends between faces are barely tested. No measured case had a halogen, a precursor or a large ligand, or was on Mo or a compound.", "That check is of clean faces. Among spectators only two values were checked, water's binding among O on Ru and CO's barrier to burning among O on Rh (with 0.44 of a layer, against the measured 0.5), and the mean absolute error was 0.18 eV (20% of the mean size) in rev-vdW-DF2, 0.33 (37%) in r²SCAN+rVV10, 0.18 (21%) in optB88-vdW and 0.27 (30%) in RPBE. These are too few for a pass.", "A lower arrangement may exist. A fragment that is no step's reactant has seldom had such a start.", "Of 161 random states and tops on covered faces, a search twice as long from another seed found one lower by over 0.1 eV for 29 (18%), by 1.12 eV at most, and only a higher one for 25. It found one for 1 of the 2 that had none.", "In 14 random cases with no spin in the narrower cells, VASP's r²SCAN+rVV10 gave the saddles' heights over their two ends within 0.008 eV of this program's on average (1.0% of their mean size), and 0.04 eV at worst."], "search": "The learned potential PET-MAD relaxed 56 starts, and then 32 changes to the lowest. Some were set aside, as it bonded to a spectator (2 starts); a spectator rose out of contact with the slab (1 start). Another learned potential relaxed the lowest again. DFT relaxed 5 of the proposed structures.", "reaction": "2 CH4(g) → CHC* + 3.5 H2(g)", "its_energy_eV": {"covered": {"rev-vdW-DF2": 3.14, "r²SCAN+rVV10": 3.3, "optB88-vdW": 3.27, "RPBE": 3.98, "range": "0.84 eV, 25% of their mean size (0.16 eV without RPBE)", "signs": "agree"}, "clean": {"rev-vdW-DF2": 1.84, "r²SCAN+rVV10": 1.99, "optB88-vdW": 1.96, "RPBE": 2.58}}, "rise_from_the_clean_face_eV": {"rev-vdW-DF2": 1.3, "r²SCAN+rVV10": 1.31, "optB88-vdW": 1.31, "RPBE": 1.41, "range": "0.11 eV, 8% of their mean size (0.01 eV without RPBE)", "signs": "agree"}, "in_rev-vdW-DF2": {"bonded": "C to 3 Ru; C to 2 Ru", "bonded_on_the_clean_face": "C to 3 Ru (×2)", "bonds_to_the_slab_Å": {"C1–Ru(s)": [1.97, 2.08, 2.08], "C2–Ru(s)": [2.16, 2.17]}, "own_bonds_Å": {"C1–C2": 1.35, "C2–H3": 1.09}, "bader_charge_e": -0.5, "bader_charges_e": {"C1": -0.38, "C2": -0.28, "H3": 0.16}, "work_function_eV": {"the_layer_alone": 6.38, "with_it": 6.01}, "wavenumbers_cm-1": "281 296 472 476 530 707 865 1403 3129", "to_the_nearest_spectators_Å": ["C1–O(l) 2.68", "C1–O(l) 2.69", "C1–O(l) 3.06"], "structure_Å": "C1 0.00 0.00 1.28; C2 0.00 -1.30 1.66; H3 0.00 -1.86 2.59; Ru(s) -1.33 -0.95 -0.02; Ru(s) 1.33 -0.95 -0.01; Ru(s) -0.01 1.54 0.05; O(l) -2.67 -0.12 1.18; O(l) 2.69 -0.03 1.17; O(l) 0.01 3.06 1.36"}, "run_times": ["a search for a fragment's layers with the learned potential PET-MAD (82 atoms): 707 s on 16 vCPUs (AMD EPYC).", "anneals by molecular dynamics, and relaxations with a learned potential, and not DFT (74 atoms): 107 s on one shared H100.", "relaxations with a learned potential, and not DFT, 2 runs (74 to 77 atoms): 1 s each on one shared H100.", "rev-vdW-DF2 relaxation of a slab in our DFT code, 9 runs (74 to 77 atoms): 36 to 277 s each on 16 vCPUs (AMD EPYC, Intel Xeon).", "rev-vdW-DF2 single point on a slab in our DFT code, with a search for lower electronic states, 3 runs (74 to 77 atoms): 18 to 407 s each on 16 vCPUs (AMD EPYC, Intel Xeon).", "a search for a fragment's poses with the learned potential PET-MAD (67 atoms): 72 s on 16 vCPUs (AMD EPYC).", "a search for a fragment's poses among spectators with the learned potential PET-MAD (77 atoms): 136 s on 16 vCPUs (AMD EPYC).", "r²SCAN+rVV10 single point on a slab in our DFT code, with a search for lower electronic states, 2 runs (74 to 77 atoms): 125 to 479 s each on 16 vCPUs (AMD EPYC, Intel Xeon).", "optB88-vdW single point on a slab in our DFT code, with a search for lower electronic states, 2 runs (74 to 77 atoms): 40 to 77 s each on 16 vCPUs (AMD EPYC, Intel Xeon).", "RPBE single point on a slab in our DFT code, with a search for lower electronic states, 2 runs (74 to 77 atoms): 33 to 34 s each on 16 vCPUs (AMD EPYC).", "rev-vdW-DF2 force constants of an adsorbate by finite differences in our DFT code (77 atoms): 361 s on 16 vCPUs (Intel Xeon)."]}